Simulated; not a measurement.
{"formula": "SnGeO4", "space_group": "Cmmm", "property": "point defect", "of": {"defect": "Al on Ge's site"}, "method": {"name": "HSE06 supercell at one k-point, with the atoms held where r²SCAN left them after a search in PBEsol, and corrected for its size", "program": "VASP 6.6.1, with our DFT code for the band gap and the permittivities, and pydefect 0.10.1 for the correction", "known_error": "Only two deep acceptors' levels were checked, which were 0.06 and 0.13 eV deeper than measured; it binds localised holes less deeply than our study in r²SCAN, by up to 2 eV in the widest gaps."}, "notes": ["Charges from +1 to −1 were calculated, in a supercell of 78 atoms whose images lie 9.7 Å apart. There, at one mean-value k-point, away from Γ, VASP relaxed seven defect structures with PBEsol, and then, with r²SCAN, the best at each charge that the defect held. A relaxation stops, often at its first step in the second functional, once it is predicted to gain under 4 meV more in the first or 8 meV in the second, and that gain is counted. One that runs out of steps may have up to 50 meV left. The size correction (after Kumagai and Oba) uses a static permittivity of 11.7 to 13.8 by axis.", "Only the nearest neighbours are listed, so longer bonds may be left out.", "The remaining notes are on the crystal's structure and ground state.", "The gap of an oxide of Zn, Cd, In or tetravalent Sn in r²SCAN is often half the real one."], "caution": "Some of these results are doubtful; see the notes after them.", "values": {"host_band_gap_eV": 2.97, "stable_charges": [0, -1], "further_charges_may_be_stable": true, "transition_levels": [{"charges": "0/-1", "above_valence_band_eV": null, "below_conduction_band_eV": null}]}, "structure": {"cell": {"a": 6.428, "b": 6.545, "c": 3.043}, "sites": [["Sn", "2a", 0, 0, 0], ["Ge", "2c", 0.5, 0, 0.5], ["O", "4h", 0.2084, 0, 0.5], ["O", "4i", 0, 0.3166, 0]], "relaxed_in": "r²SCAN", "starting_structure": "a calculated one from the Open Quantum Materials Database"}, "ground_state": {"method": "r²SCAN", "program": "our DFT code", "energy_above_hull_meV_per_atom": 51, "magnetic_order": "none"}, "notes_on_the_results": {"notes": ["VASP then ran HSE06 on two of the defect's structures and on the perfect cell, with the atoms held. Those are the states that were stable in r²SCAN or might become so, and the hybrid hasn't tested any other charge. The valence-band top is the perfect cell's highest level, moved by r²SCAN's step from its k-point to the true top, and the gap of 3.0 eV is HSE06's by our DFT code. These values leave out spin–orbit coupling, which hardly changes the ground state's gap.", "As the Fermi level rises through the gap, the defect's charge goes from 0 to −1. (0/−1) isn't settled: at a charge of 0, the study in r²SCAN, with self-interaction taken out, traps its hole, and the hybrid binds it less than that study does, and by under 0.6 eV if at all, on a structure from that study. It isn't known whether the defect can turn positive.", "Counting from the valence-band top, the study from r²SCAN's energies, in the same gap, has (0/−1) at 0.91 eV. That study's energy at a charge of 0 isn't plain r²SCAN's, whose self-interaction tends to spread a carrier. The trapped hole's energy is taken from its orbital, as calculated in the same structure without that carrier.", "At a charge of −1, it has 6 O at 1.87 to 1.96 Å, where Ge had 6 O at 1.87 to 1.94 Å.", "With self-interaction taken out, the study in r²SCAN traps a hole 0.91 eV from the valence-band top, at a charge of 0. Methods can differ by half an eV or more on such a carrier, even on one structure.", "These further numbers aren't settled. A state at a charge of 0 isn't counted, since a carrier is bound less than in r²SCAN with its self-interaction taken out. If it is counted, then by HSE06's own states, at 0 and −1, (0/−1) lies 0.58 eV above the valence-band top.", "No starting structure put a second hole into the first one's distortion, so a state with two may lie lower than any here, which would deepen its level or add one.", "HSE06 often makes so wide a gap too narrow, by a few tenths of an eV or, in the widest, by over 2 eV, so levels may lie further from one edge or both than is given, and one just inside the true gap may be missed."]}, "run_times": {"this_property": ["Our DFT code, r²SCAN single point (6 atoms, 128 k-points): 4 s on 4 vCPUs (Intel Xeon 6975P-C).", "Our DFT code, HSE06 single point (6 atoms, 128 k-points): 8 s on 16 vCPUs (Intel Xeon).", "Our DFT code, r²SCAN single point with band energies (6 atoms, 432 k-points, bands at 4 k-points): 6 s on 4 vCPUs (Intel Xeon 6975P-C).", "Our DFT code, r²SCAN DFPT Γ-point phonons, permittivity and Born charges with their ground state (6 atoms, 216 k-points, further k-points of its own for the field's response): 48 s on 4 vCPUs (Intel Xeon 6975P-C).", "pydefect, finite-size charge corrections, 12 runs: 1 to 2 s each on 4 vCPUs, summing to 23 s.", "Its runs, timed or not, include those on the perfect crystal, and the semilocal search for the defect's structures."]}}